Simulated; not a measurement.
{"formula": "Na3Li3Fe2F12", "space_group": "Ia-3d", "property": "relaxed structure and formation energy", "method": {"name": "r²SCAN+U (U = 2.5 eV on Fe)", "program": "dft", "known_error": "On oxides and halides with a U in our tests, it missed measured formation enthalpies by 0.03 eV per atom and volumes by 1% on average. Its competing phases and elements may have used any of our builds. Put on one zero, their energies agreed within 0.13 meV per atom in nine of ten, but about one magnetic run in fifty ended in another state."}, "notes": ["A learned potential took the relaxation's first steps, and DFT finished it. No distortion of lower symmetry was looked for, except any that an order of spins or orbitals brings, so the crystal may be unstable against one.", "The hull is built from a list of measured and predicted phases of these elements, in the same method. Most of those were relaxed by a learned potential and then loosely by DFT, which in a few left the potential's cell as it was.", "The energies of the metals with a U, and of O₂, F₂ and Cl₂, each have a shift that is fitted to measured formation enthalpies.", "In our tests on fluorides of Cr and Co, the method favoured the metal's higher valence by about 0.2 eV per metal atom, which bears on the energy above the hull.", "The formation energy is relative to bcc Na, bcc Li, Fe's fitted energy and F₂'s fitted energy.", "Our list of phases has no other structure of this formula, so none was compared.", "In our tests on five chlorides and bromides, the gap in r²SCAN with a U was up to 1.5 eV too narrow. We have tested no fluoride, whose gap may be several eV too narrow.", "r²SCAN+U can choose the wrong magnetic order, or give one to a crystal that really has none."], "caution": "Some of these results are doubtful; see the notes after them.", "structure": {"cell": {"a": 12.309}, "sites": [["Na", "24c", 0.125, 0, 0.25], ["Li", "24d", 0.375, 0, 0.25], ["Fe", "16a", 0, 0, 0], ["F", "96h", 0.0303, 0.0505, 0.6464]], "relaxed_in": "r²SCAN+U (U = 2.5 eV on Fe)", "before_relaxation": {"source": "a measured one from the Crystallography Open Database", "space_group": "Ia-3d", "cell": {"a": 12.387}, "sites": [["Na", "24c", 0.125, 0, 0.25], ["Li", "24d", 0.375, 0, 0.25], ["Fe", "16a", 0, 0, 0], ["F", "96h", 0.0295, 0.0474, 0.6454]]}}, "values": {"formation_energy_eV_per_atom": -2.954, "energy_above_hull_meV_per_atom": 0, "band_gap_eV": 4.07, "gap_is_direct": true, "least_direct_gap_eV": 4.07, "density_g_per_cm3": 3.06, "volume_Å3_per_atom": 11.66, "magnetic_order": "antiferromagnetic", "kind_of_order_is_decided_in_this_method": false, "net_moment_μB_per_formula_unit": 0.0, "dimensions_of_bonding": 3, "is_polar": false, "nearest_neighbours_Å": {"Li–F": 1.84, "Fe–F": 1.94, "Na–F": 2.38}, "neighbours": {"Na": "8 F (4 at 2.38 and 4 at 2.50 Å)", "Li": "4 F at 1.84 Å [LiF₄ tetrahedron, angles 101 to 114°]", "Fe": "6 F at 1.94 Å [FeF₆ octahedron, angles 87 to 93°]", "F": "1 Li at 1.84 Å, 1 Fe at 1.94 Å and 2 Na at 2.38 and 2.50 Å"}, "shortest_distances_of_other_pairs_Å": {"Na–Li": 3.08, "Na–Fe": 3.44, "Li–Fe": 3.44, "Na–Na": 3.77, "Li–Li": 3.77}, "lowest_mixture_of_other_formulas": [{"formula": "Na2LiFeF6", "space_group": "P2_1/c", "share_of_atoms": 0.75, "formation_energy_eV_per_atom": -2.933, "structure_is_from": "OQMD"}, {"formula": "Li3FeF6", "space_group": "Pna2_1", "share_of_atoms": 0.25, "formation_energy_eV_per_atom": -2.974, "structure_is_from": "the Materials Project"}], "energy_above_that_mixture_meV_per_atom": -11}, "measured": ["Measured at an unlisted temperature: a = 12.387 Å (Zeitschrift für Kristallographie 158, 299, 1982; COD 8103712). The relaxed volume is 1.9% smaller. In the measured cell, the relaxed fractional coordinates put every atom within 0.05 Å of its measured place.", "Measured: density 2.995 g/cm³ (garnet, powder, experimental density, not X-ray).", "Measured: volume 11.88 Å³/atom (diffraction).", "Measured: volume 11.90 Å³/atom (diffraction)."], "notes_on_the_results": {"notes": ["The lowest orders that were compared lie within 1 meV per magnetic atom of each other, so in this method the crystal would order only below about 10 K, if at all, unless other pairs of spins couple more strongly.", "Through its 8 F, Na shares edges with 4 Na, 2 Li and 4 Fe, and corners with 4 Li. Through its 4 F, Li shares edges with 2 Na, and corners with 4 Na and 4 Fe. Through its 6 F, Fe shares edges with 6 Na, and corners with 6 Li.", "The relaxed crystal is itself among the listed phases, one from the Materials Project, and the Materials Project or the COD lists a sample in its space group.", "The magnetic order is undecided, since the lowest states are too close to rank with confidence.", "The gap depends on the order: in r²SCAN+U and on the same k-points, another state, with a net moment of 2.5 μB per formula unit, has a gap that is 0.09 eV narrower.", "Occupations of the d shells' natural orbitals, out of 1 for each spin, with U = 2.5 eV on Fe: Fe, majority 0.99 × 5 and minority 0.20 × 2, 0.08 × 3.", "The band gap is direct, at Γ. The valence bands are as high at N, to within 0.01 eV."]}, "run_times": {"relaxation_and_ground_state": ["The learned potential PET-OMat, first guess at the structure, which DFT may not use (80 atoms): 11 s on 4 vCPUs (AMD EPYC).", "r²SCAN+U single point, 21 runs (spin-polarised): from 9 s (80 atoms, 2×2×2 k-mesh, light settings) to 1.7 min (80 atoms, 4×4×4 k-mesh) on 16 vCPUs (AMD EPYC), summing to 8.6 min.", "r²SCAN+U relaxation (80 atoms, 3×3×3 k-mesh, spin-polarised, 6 steps): 32 s on 16 vCPUs (AMD EPYC).", "r²SCAN+U single point (80 atoms, 2×2×2 k-mesh, light settings): 40 s on 4 vCPUs (AMD EPYC).", "r²SCAN+U single point with band energies, 2 runs (80 atoms, 4×4×4 k-mesh, spin-polarised): 64 s (bands at 14 k-points) and 65 s (bands at 13 k-points) on 16 vCPUs (AMD EPYC).", "Together these used 3.1 vCPU-hours."]}}